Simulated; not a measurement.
{"formula": "InSnCl3", "space_group": "R-3", "property": "relaxed structure and formation energy", "method": {"name": "r²SCAN+rVV10", "program": "dft"}, "notes": ["The values with spin–orbit coupling rest on a further run, with no atom moved. All the others leave it out.", "The hull is built from a list of measured and predicted phases of these elements, in the same method. Most of those were relaxed by a learned potential and then loosely by DFT, which in a few left the potential's cell as it was.", "The formation energy is relative to fcc In, grey Sn and Cl₂ molecules.", "The gap of a halide in r²SCAN+rVV10 is typically 25 to 35% too narrow, by our tests."], "caution": "Some of these results are doubtful; see the notes after them.", "values": {"formation_energy_eV_per_atom": -1.109, "energy_above_hull_meV_per_atom": 60, "cohesive_energy_eV_per_atom": 3.12, "band_gap_eV": 2.86, "gap_is_direct": false, "least_direct_gap_eV": 2.88, "density_g_per_cm3": 3.73, "volume_Å3_per_atom": 30.3, "magnetic_order": "none", "formation_energy_with_spin_orbit_eV_per_atom": -1.1, "band_gap_with_spin_orbit_eV": 2.83, "least_direct_gap_with_spin_orbit_eV": 2.86, "dimensions_of_bonding": 3, "is_polar": false, "nearest_neighbours_Å": {"Sn–Cl": 2.6, "In–Cl": 3.07}, "neighbours": {"In": "6 Cl (3 at 3.07 and 3 at 3.15 Å) and 1 In at 3.40 Å", "Sn": "6 Cl (3 at 2.60 and 3 at 3.25 Å) [SnCl₃ trigonal pyramid]", "Cl": "2 Sn at 2.60 and 3.25 Å and 2 In at 3.07 and 3.15 Å"}, "shortest_distances_of_other_pairs_Å": {"In–Sn": 3.92}, "lowest_mixture_of_other_formulas": [{"formula": "InCl3", "space_group": "C2/m", "share_of_atoms": 0.8, "formation_energy_eV_per_atom": -1.461, "structure_is_by_analogy": true}, {"formula": "Sn", "share_of_atoms": 0.2}], "energy_above_that_mixture_meV_per_atom": 60}, "structure": {"cell": {"a": 8.148, "c": 15.81}, "sites": [["In", "6c", 0, 0, 0.1074], ["Sn", "6c", 0, 0, 0.3553], ["Cl", "18f", 0.001, 0.2497, 0.2528]], "relaxed_in": "r²SCAN+rVV10", "before_relaxation": {"source": "a calculated one from the Materials Project", "space_group": "R-3", "cell": {"a": 7.974, "c": 20.116}, "sites": [["In", "6c", 0, 0, 0.1387], ["Sn", "6c", 0, 0, 0.3362], ["Cl", "18f", 0.0085, 0.2688, 0.2565]]}}, "notes_on_the_results": {"notes": ["DFT reaches this structure both by itself and after a learned potential has taken the relaxation's first steps. No distortion of lower symmetry was looked for, except any that an order of spins or orbitals brings, so the crystal may be unstable against one.", "The crystal's relaxation moved far from the starting structure.", "Through its 6 Cl, In shares a face with 1 Sn, edges with 3 In, and corners with 9 Sn. Through its 6 Cl, Sn shares a face with 1 In, edges with 3 Sn, and corners with 9 In.", "The crystal's strongest bonds, judged by their lengths, formed layers before its relaxation, and now form a three-dimensional network. A bond that joins them, In–In, has shortened from 5.58 to 3.40 Å.", "Another structure of this formula, one from the Materials Project in space group Fmm2, lies 13 meV per atom below the crystal. That structure has a formation energy of −1.122 eV per atom and 27.1 Å³ per atom, and is listed with 40 atoms in its primitive cell. On its own mesh of k-points, that structure's gap is 2.1 eV in r²SCAN+rVV10.", "No moments survive from a start with parallel spins.", "The band gap is indirect, from a point near k = (0, 0.33, 0.24) to a point near k = (0.08, 0.54, 0.51). At their nearest, the two edges' k-points lie 0.26 Å⁻¹ apart. The least direct gap lies at a point near k = (0.03, 0.56, 0.53). Here k is in the reciprocal axes of the conventional cell."], "on_the_method": {"known_error": "On compounds with a large volume per atom in our tests, it missed measured formation enthalpies by 0.06 eV per atom and volumes by 1.7% on average. Its competing phases and elements may have used any of our builds. Put on one zero, their energies agreed within 0.13 meV per atom in nine of ten, but about one magnetic run in fifty ended in another state."}}, "run_times": {"relaxation_and_ground_state": ["r²SCAN+rVV10 single point, 3 runs (10 atoms): from 9 s (3×3×3 k-mesh) to 16 s (50 k-points, spin-polarised) on 4 vCPUs (Intel Xeon), summing to 39 s.", "r²SCAN+rVV10 relaxation, 2 runs (10 atoms): 6 s (162 k-points, 2 steps) and 10 s (50 k-points, 7 steps) on 16 vCPUs (AMD EPYC).", "r²SCAN+rVV10 relaxation, 2 runs (10 atoms): 11 s (3×3×3 k-mesh, 5 steps) and 13 s (16 k-points, 8 steps) on 4 vCPUs.", "r²SCAN+rVV10 single point with band energies (10 atoms, 50 k-points, bands at 54 k-points): 5 s on 16 vCPUs (AMD EPYC).", "r²SCAN+rVV10 single point with band energies, 2 runs (10 atoms, 50 k-points): 11 s (bands at 31 k-points) and 17 s (bands at 15 k-points) on 4 vCPUs.", "r²SCAN+rVV10+SOC single point with band energies (10 atoms, 3×3×3 k-mesh, bands at 11 k-points): 9 s on 16 vCPUs (AMD EPYC).", "Together these used 14 vCPU-minutes."]}}